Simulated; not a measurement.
{"property": "capture of carriers at a defect's level", "host": "β-Ga₂O₃", "formula": "Ga2O3", "space_group": "C2/m", "defect": "C on a site of O next to S on a site of O", "symbol": "C_O–S_O", "level": "(+1/0)", "lies_on": "site 1 of O's 3 kinds (3 Ga at a mean 1.91 Å in the crystal) and site 1 of O's 3 kinds (3 Ga at a mean 1.91 Å in the crystal)", "method": "Every value is calculated by DFT, and not measured, in our plane-wave PAW DFT code. Each is under its method's name: the screened hybrid HSE06; DD-r²SCAN, which is r²SCAN with a share of 1/ε∞ = 0.265 of unscreened exact exchange; the middle-range hybrid HISS; or plain r²SCAN, whose gap is too narrow. The cell has 170 sites, on r²SCAN's lattice, with one mean-value k-point and smooth cutoffs centred on 510 eV (HSE06 and HISS) and 540 eV (DD-r²SCAN and r²SCAN). Each charge's start came from a search of many sites, shapes and spins in r²SCAN and HSE06, on an earlier build. HSE06 relaxed those starts. To find two states that a downhill path joins, one charge's structure is then given the other charge and relaxed. Each method relaxed both states at those spins, and followed each along the line through the minima, with closed shells kept unpolarised. Lower electronic states were searched for at both minima's structures, and not at the other points. The points take a looser SCF tolerance than the default, which moved a test's energy by under 0.2 meV. Where the carrier leaves its orbital on the defect, the difference of the two curves is extended as a straight line. Levels have Kumagai and Oba's correction (Phys. Rev. B 89, 195205), and count from that method's own band edges. The ions beyond the cell are added, as a second vibration that a point charge displaces, to the relaxation energies, Huang–Rhys factors, light, barriers and cross-sections. Cross-sections follow Alkauskas, Yan and Van de Walle (Phys. Rev. B 90, 075202), on each method's anharmonic curves. All take HSE06's electron–phonon coupling with the bands within 26 meV of the edge, uncorrected for the cell's charge, and a point charge's Sommerfeld factor at HSE06's harmonic mean mass. That analysis is by our own code. There is no spin–orbit coupling, dispersion term, vibrational entropy or narrowing of the gap by vibrations.", "lab_check": {"result": "This kind missed most of the marks that were set before it was compared with measurements. Only its levels passed. The figures are HSE06's, mostly for Si, Ge and GaN, and no gate oxide or silicon nitride was checked.", "levels": "Passed in HSE06 and DD-r²SCAN, and missed in the other two. 55 of 57 were found, and missed by 0.13 eV on average (10% of the gap), and by up to 0.67. DD-r²SCAN's missed by 0.13, HISS's by 0.18 and r²SCAN's by 0.28. Differences within a host missed by 0.14 eV, which is 90% of their mean size, though those over 0.2 eV had the right sign in 93% of pairs. The only three in oxides (Ga₂O₃ and ZnO) were all about 0.4 eV too shallow (34 to 71% of their depth). HSE06's gaps of GaN and AlN are 8% too narrow, and the other hybrids' 5 to 16% too wide. Oxides' gaps may be further off.", "relaxation_energies": "Missed. 20 were too large by 0.17 eV on average (53% of the measured mean), as an offset and not a factor, and the other hybrids' were larger still. In GaN about 0.07 eV of that comes from how the measured ones are defined. Changes within a host were good to 28%, and those over 0.1 eV had the right sign in 96% of pairs. Ten phonon energies were 37% too low, largely as they leave out the ions beyond the cell.", "light": "Missed. All 16 energies were too low, by 0.45 eV on average (17%; DD-r²SCAN's missed by 12% and HISS's by 11%) and by up to 1.3 in ZnO, though changes over 0.2 eV within a host all had the right sign. Ten widths in GaN were within 11% on average, but their order was unreliable.", "cross_sections": "Missed badly. 30 of 44 got a value. The 16 that release under three times their relaxation energy were off by a median factor of 10, and by up to 10⁵. The other 14 were off by a median factor of about 6,000, and by up to 10¹⁰ or more, nearly all too low, as were all 7 at attractive centres.", "barriers": "Missed. The cross-sections' own had a value for only 11, which missed by 0.02 eV on average, or as much as their size. Of the 16 classical barriers on the curves, 8 were under 0.1 eV, and the rest were 0.12 to 2.3 eV. So a high barrier or a small cross-section here doesn't show that the real capture is slow."}, "known_error": "A random sample, of 69 levels of 25 defects, was repeated in HSE06 in a cell about twice as large, at one k-point. In gaps over 2 eV the levels moved by 0.3% of the gap on average, the relaxation energies by 1.5% of their mean and the barriers by 5% of theirs. In narrower gaps those were 1.3%, 7% and 27%, the last mostly in a few cases. Cross-sections typically moved under twofold, but at worst by over 10⁵ (in Ge). By the later, fuller set of those repeats, about one in nine distances between the minima, and one in seven Huang–Rhys factors, moved by 10% or more. Searching 26 crossings in all coordinates changed their barriers by about 20% of their mean, and lowered 5 by over 0.1 eV. In a small cell, VASP's HSE06 repeated 172 sums of the two relaxation energies to 0.3% of their mean in the wider gaps, and to 0.5% in the narrower. In one more it ended in another electronic state, and was 55% higher. A barrier that rests on an extended curve is rough. Searching 61 defects again, with three times the random moves, found a lower state at 7 of their 183 stable charges (4%).", "definitions": "Q is the mass-weighted distance along the straight line from the higher charge's minimum (x = 0) to the lower's (x = 1). A charge's relaxation energy is its energy at the other's structure above its own minimum. Its phonon energy is from the cell's curvature along Q about that minimum, and its Huang–Rhys factor counts the phonons in its relaxation. A barrier on the curves is the least classical energy at which the two states meet, with the carrier at its band's edge. Tunnelling or a crossing off the line can make a real activation energy far lower, and a repulsive centre's field adds to it. Marcus's is (released − λ)²/4λ, for the mean relaxation energy λ, where the two are within twofold. A capture is inverted if it releases more than the final charge's relaxation energy. Light's energies are vertical ones, between the level and that band's edge. They're given where they lie in the gap and both charges keep the carrier on the defect, and don't show that it glows. A width is at half height, for a Gaussian. It takes one vibration along the line for all those in the cell, and so is narrower than they would give wherever soft and stiff ones both take part. A cross-section is for direct capture by many phonons alone, into one final structure, and is the coefficient over √(3kT/m), with the density-of-states mass. It leaves out capture through excited or hydrogen-like states, other vibrations, Auger capture and light, so a real one can be far larger. The carrier is taken to be in its band, though many oxides trap holes by themselves. A host's atom between the sites, with an empty site beside it, has sometimes just swung aside by about 1 Å, with its bonds whole. A small v is a vacancy.", "notes_with_values_in_HSE06_unless_they_name_another_method": ["In this host HSE06 traps a hole with no defect, about 0.24 eV from its band's edge. So a defect binds one only by as much as its level is deeper than that.", "Some of these results are doubtful; see the notes after them."], "band_gap_eV": {"HSE06": 4.21, "DD-r²SCAN": 5.54, "HISS": 5.39, "r²SCAN": 3.02}, "level_above_valence_band_eV": {"HSE06": 2.78, "DD-r²SCAN": 3.64, "HISS": 3.5, "r²SCAN": 1.99}, "distance_between_the_minima_u½Å": {"HSE06": 4.01, "DD-r²SCAN": 4.41, "HISS": 4.76, "r²SCAN": 3.78}, "longest_move_of_an_atom_Å": {"HSE06": 0.39, "DD-r²SCAN": 0.43, "HISS": 0.48, "r²SCAN": 0.37}, "part_of_each_relaxation_energy_from_ions_beyond_the_cell_eV": 0.3, "states": [{"charge": 1, "net_spin_μB": 1, "structure_in_HSE06": "One C lies 0.64 Å from a 3-fold site of O, with 1 S at 1.75 Å and 2 Ga at 1.94 to 2.03 Å. One S lies 0.75 Å from a 3-fold site of O, with 1 C at 1.75 Å, 4 Ga at 2.23 to 2.86 Å and 2 O at 2.86 Å. Those two atoms are 1.75 Å apart.", "relaxation_energy_eV": {"HSE06": 1.16, "DD-r²SCAN": 1.3, "HISS": 1.36, "r²SCAN": 1.08}, "phonon_energy_meV": {"HSE06": 22, "DD-r²SCAN": 23, "HISS": 23, "r²SCAN": 22}, "Huang_Rhys_factor": {"HSE06": 42.0, "DD-r²SCAN": 47.0, "HISS": 49.0, "r²SCAN": 39.0}}, {"charge": 0, "net_spin_μB": 0, "structure_in_HSE06": "One C lies 0.42 Å from a 3-fold site of O, with 1 S at 1.83 Å and 3 Ga at 1.92 to 2.06 Å. One S lies 0.86 Å from a 3-fold site of O, with 1 C at 1.83 Å, 4 Ga at 2.21 to 2.85 Å and 1 O at 2.82 Å. Those two atoms are 1.83 Å apart.", "relaxation_energy_eV": {"HSE06": 1.35, "DD-r²SCAN": 1.46, "HISS": 1.55, "r²SCAN": 1.25}, "phonon_energy_meV": {"HSE06": 31, "DD-r²SCAN": 32, "HISS": 33, "r²SCAN": 31}, "Huang_Rhys_factor": {"HSE06": 37.0, "DD-r²SCAN": 40.0, "HISS": 42.0, "r²SCAN": 35.0}}], "electron_capture": {"reaction": "C_O–S_O(+1) + e⁻ → C_O–S_O(0)", "centre": "attractive", "energy_released_eV": {"HSE06": 1.42, "DD-r²SCAN": 1.9, "HISS": 1.89, "r²SCAN": 1.03}, "barrier_on_the_curves_eV": {"HSE06": 0.0, "DD-r²SCAN": 0.06, "HISS": 0.03, "r²SCAN": 0.01}, "Marcus's_barrier_eV": {"HSE06": 0.01, "DD-r²SCAN": 0.05, "HISS": 0.03, "r²SCAN": 0.0}, "emitted_light_eV": {"HSE06": 0.07, "DD-r²SCAN": 0.44, "HISS": 0.33}, "absorbed_light_that_frees_the_carrier_eV": {"HSE06": 2.59, "DD-r²SCAN": 3.2, "HISS": 3.25, "r²SCAN": 2.11}, "direct_multiphonon_cross_section_at_300_K_cm²": {"HSE06": 2e-14, "DD-r²SCAN": 5.8e-15, "HISS": 1.2e-14, "r²SCAN": 1.1e-14}, "its_range_among_the_hybrids_in_decades": 0.5, "in_HSE06": {"coupling_eV_per_u½Å": 0.012, "coupling_taken_at": "C_O–S_O(0)", "Sommerfeld_factor_at_300_K": 7.7, "coefficient_at_300_K_cm³_per_s": 4.5e-07, "cross_section_cm²": {"150 K": 4.5e-14, "450 K": 1.2e-14}, "its_activation_energy_near_300_K_eV": -0.03}}, "hole_capture": {"reaction": "C_O–S_O(0) + h⁺ → C_O–S_O(+1)", "centre": "neutral", "energy_released_eV": {"HSE06": 2.78, "DD-r²SCAN": 3.64, "HISS": 3.5, "r²SCAN": 1.99}, "Marcus's_barrier_eV": {"HSE06": 0.46, "DD-r²SCAN": 0.92, "HISS": 0.72, "r²SCAN": 0.15}, "emitted_light_eV": {"HSE06": 1.62, "DD-r²SCAN": 2.34, "HISS": 2.15, "r²SCAN": 0.92}, "its_width_at_0_K_eV": {"HSE06": 0.47, "DD-r²SCAN": 0.47, "HISS": 0.47, "r²SCAN": 0.46}, "absorbed_light_that_frees_the_carrier_eV": {"HSE06": 4.14, "DD-r²SCAN": 5.1, "HISS": 5.06}, "doubts_on_the_cross_section": "With the coupling at C_O–S_O(0) instead, HSE06 gives 9e-24 cm².", "direct_multiphonon_cross_section_at_300_K_cm²": {"HSE06": 2.6e-22, "DD-r²SCAN": "under 1e-24", "HISS": "under 1e-24", "r²SCAN": 1.6e-17}, "in_HSE06": {"coupling_eV_per_u½Å": 0.014, "coupling_taken_at": "C_O–S_O(+1)", "Sommerfeld_factor_at_300_K": 1.0, "coefficient_at_300_K_cm³_per_s": 1.6e-15, "cross_section_cm²": {"150 K": 5.7e-23, "450 K": 1.7e-21}, "its_activation_energy_near_300_K_eV": 0.1}}, "agreement_between_methods": {"the_level_lies": {"in the gap's upper half": "HSE06, DD-r²SCAN, HISS and r²SCAN"}, "the_lower_barrier_on_the_curves_is": {"the electron's": "HSE06, DD-r²SCAN, HISS and r²SCAN"}, "the_electron's_capture_is": {"inverted": "HSE06, DD-r²SCAN and HISS", "not inverted": "r²SCAN"}, "the_hole's_capture_is": {"inverted": "HSE06, DD-r²SCAN, HISS and r²SCAN"}, "range_of_λ_among_the_hybrids_as_percent_of_its_mean": 15}, "atoms_in_HSE06": {"orbital_that_takes_the_carrier": "By Löwdin's projections at x = 0.5 and one k-point, which can make like atoms differ, it has 52% on C1 (mostly p), 12% on S1 (mostly p) and 7% on Ga5 (mostly p), and 1% on the half of the atoms that is furthest from the defect.", "bonds_and_near_distances_that_change_most_Å_from_+1_to_0": ["Ga5–C1 2.639 → 2.058", "O3–Ga5 1.976 → 2.326", "Ga5–O1 2.020 → 2.141", "Ga6–S1 2.762 → 2.854", "O2–Ga5 1.919 → 2.009", "C1–S1 1.745 → 1.834"], "columns": "atom | place at x = 0, in Å from the defect's middle | move to x = 1, in Å | moments at x = 0 and 1, in μB | Bader charges likewise", "nearest_atoms": ["C1 | -0.72 0.39 0.29 | -0.12 0.16 0.10 | 0.53 0.00 | -0.95 -1.21", "S1 | 0.72 -0.39 -0.29 | -0.07 0.10 0.04 | 0.14 0.00 | -0.55 -0.67", "Ga1 | -1.63 0.81 -1.37 | -0.05 -0.03 0.05 | 0.04 0.00 | 1.81 1.78", "Ga2 | -1.46 -0.78 1.76 | -0.04 0.00 -0.06 | 0.04 0.00 | 1.93 1.89", "Ga3 | 1.93 -0.68 1.57 | -0.02 0.03 -0.04 | 0.01 0.00 | 1.86 1.85", "Ga4 | 1.66 0.98 -1.95 | -0.02 0.02 0.06 | 0.01 0.00 | 1.96 1.95", "Ga5 | -1.46 2.39 1.84 | 0.18 -0.20 -0.29 | 0.04 0.00 | 2.00 1.88", "Ga6 | 1.65 -2.36 -1.99 | -0.01 0.01 0.02 | 0.02 0.00 | 2.00 2.00", "O1 | -1.63 0.83 3.12 | 0.02 -0.03 0.03 | 0.00 0.00 | -1.34 -1.34", "O2 | -3.31 2.28 1.34 | 0.04 -0.02 -0.01 | 0.00 0.00 | -1.33 -1.33", "O3 | -1.63 3.86 3.15 | 0.03 0.02 -0.03 | 0.00 0.00 | -1.35 -1.34"]}, "curves_in_HSE06": {"columns": "x | Q in u½Å | the cell's energy in eV above its own minimum, of C_O–S_O(+1) | of C_O–S_O(0). Brackets mark a point that the curve leaves out, as one charge's electrons are changing their state there or before it, and a dash one that wasn't obtained.", "points": ["-1.24 | -4.98 | 2.661 | (4.967)", "-0.99 | -3.95 | 1.454 | (3.667)", "-0.71 | -2.84 | 0.653 | 2.672", "-0.40 | -1.62 | 0.183 | 1.853", "0.00 | 0.00 | 0.000 | 1.054", "0.25 | 1.00 | 0.055 | 0.662", "0.50 | 2.00 | 0.211 | 0.337", "0.75 | 3.00 | 0.471 | 0.098", "1.00 | 4.01 | 0.867 | 0.000", "1.31 | 5.25 | 1.674 | 0.227", "1.49 | 5.96 | 2.390 | 0.644", "1.68 | 6.73 | 3.491 | 1.455", "1.85 | 7.43 | 4.933 | 2.664"]}, "host_crystal": {"primitive_cell_Å": ["0.0000 3.0398 0.0000", "-1.3888 0.0000 5.6410", "6.1283 -1.5199 0.0022"], "supercell_matrix": [[-2, -2, -1], [-4, 1, 0], [1, -1, -2]], "nearest_image_Å": 12.6, "means_over_directions_in_r²SCAN": {"optical_permittivity": 3.78, "static_permittivity": 11.0, "mean_longitudinal_optical_phonon_meV": 80}, "masses_of_one_band_and_valley_in_HSE06": {"electron": {"density_of_states": 0.27, "harmonic_mean": 0.27}, "hole": {"density_of_states": 3.7, "harmonic_mean": 3.6}}}, "notes_on_the_results": {"notes_with_values_in_HSE06_unless_they_name_another_method": ["C_O–S_O(+1) is never the lowest charge (a negative U), by at least 0.30 eV: +2 and 0 are equal at 1.92 eV from the valence band's edge, though their lowest states and its own aren't all on one kind of site.", "This C_O–S_O(0) lies 1.16 eV above the lowest that was found at that charge, which lies on site 3 of O's 3 kinds (3 Ga at a mean 1.87 Å in the crystal) and site 3 of O's 3 kinds (3 Ga at a mean 1.87 Å in the crystal). The level between the two charges' lowest states, which needs a change of site, is at 1.62 eV from the valence band's edge."]}, "run_times": ["HSE06 relaxation and search for lower electronic states in our DFT code, 4 runs (170 atoms): 21 to 52 s each on one H100.", "HSE06 in our DFT code: both charges' relaxations, the points of both curves, and the searches for lower electronic states (170 atoms): 197 s on one H100.", "HSE06 relaxation of the perfect supercell, and band edges in the primitive cell, in our DFT code (170 atoms): 19 s on one H200.", "HSE06 electron–phonon couplings with the band edges in our DFT code (170 atoms): 160 s on one H100.", "DD-r²SCAN in our DFT code: both charges' relaxations, the points of both curves, and the searches for lower electronic states (170 atoms): 287 s on one H100.", "DD-r²SCAN relaxation of the perfect supercell, and band edges in the primitive cell, in our DFT code (170 atoms): 17 s on one H200.", "HISS in our DFT code: both charges' relaxations, the points of both curves, and the searches for lower electronic states (170 atoms): 362 s on one H100.", "HISS relaxation of the perfect supercell, and band edges in the primitive cell, in our DFT code (170 atoms): 51 s on one H200.", "r²SCAN in our DFT code: both charges' relaxations, the points of both curves, and the searches for lower electronic states (170 atoms): 824 s on 32 vCPUs (Intel Xeon 6975P-C).", "r²SCAN relaxation of the perfect supercell, and band edges in the primitive cell, in our DFT code (170 atoms): 20 s on 32 vCPUs (AMD EPYC)."]}